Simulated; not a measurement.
{"step": "Ir(acac)* + H* → Ir* + Hacac*", "abbreviations": {"Hacac": "acetylacetone (enol), C5H8O2", "acac": "acetylacetonate, C5H7O2"}, "face": "Ir(211)", "about": "Part of a network of reactions for the thermal atomic layer deposition of Ir on itself. The slab was cut from the crystal at rev-vdW-DF2's lattice (a = 3.859 Å), and is 8.5 Å thick, with its lowest 50% of atoms held. It has (111) terraces three atoms wide, between (100) steps. In rev-vdW-DF2's tests of this slab with Cl, CO and an adatom, a finer k-mesh than the energies' moved an energy of adsorption by up to 0.008 eV (0.4%), a wider cell (where the site was the same) by 0.009 eV (0.5%), and more held layers by 0.02 eV (1.2%), where the percentages are of those energies' mean size.", "method": "Plane-wave PAW DFT in our DFT code. rev-vdW-DF2 made the structures and vibrations, from starts that learned potentials proposed, and r²SCAN+rVV10, optB88-vdW and RPBE are single points on those structures. optB88-vdW is close kin to rev-vdW-DF2, so their agreement shows little, and RPBE has no dispersion, so it binds large fragments too weakly. A star marks what is adsorbed. Each fragment is alone in its cell on a clean face, where a film that grows is crowded and rough. Energies are electronic, with no zero-point energy unless they say so. The slab is Ir72, with its lowest 36 atoms held, in a cell of 1.09 nm² by 27.5 Å, with a dipole correction. Its k-mesh is 2×2 shifted for structures and 3×3 shifted for energies, which are extrapolated from a Gaussian smearing of 0.2 eV. Each energy had a search for lower electronic states. rev-vdW-DF2's also tested for a magnet, and the other methods have spin only where it found one. Wavenumbers are with the slab held still, so by the reduced mass the stretch of a bond to one of its atoms is too low, by up to about half where that atom is much the lighter. Reactants and products are each at their lowest found, and apart, from runs that aren't among those timed here. Atoms count as bonded within 1.22 times the sum of their covalent radii plus 0.1 Å, and hollows of different stacking aren't told apart.", "search": "The learned potential PET-MAD began 32 scans, and refined the lowest. Another learned potential climbed from 32 copies of the lowest tops. DFT tried 2 of the lowest paths, and a lower one may exist. Moves between sites and conformers are taken to be faster than the step. One calculator jumped between all these structures, which is the likely cause of any warning on its trajectory's energy.", "known_errors": ["Against 15 barriers of small molecules on Ru, Rh, Ir and NiAl, derived from measurements (three are those of functionals that match molecular beams, one of them RPBE), the mean absolute error was 0.41 eV (46% of the mean size) in rev-vdW-DF2, 0.50 (55%) in r²SCAN+rVV10, 0.35 (39%) in optB88-vdW and 0.16 (18%) in RPBE. On average rev-vdW-DF2 put the 7 from the gas 0.56 eV (77%) too low, the 5 splittings on the surface 0.29 eV (31%) too low and the 3 recombinations 0.28 eV (22%) too high. In rev-vdW-DF2, 29 differences between them of over 0.2 eV (0.87 on average) were 58% off, and 86% had the right sign. So rev-vdW-DF2 missed our pass mark (0.2 eV and 25%, with differences under 50% off and 85% right in sign). RPBE met it. Trends between faces are barely tested. No measured case had a halogen, a precursor or a large ligand, or was on Mo or a silicide.", "In all 26 whole reactions that were checked against tabulated enthalpies (of metal halides, carbonyls and RuO₄), all four methods put the way from the gaseous precursor to the film too far uphill, by a mean 1.6 to 1.9 eV a molecule (47% to 57% of the mean size). Their spread doesn't show this error, and how it's shared among the steps is unknown.", "A random 162 steps were searched again on PET-MAD alone, about three times as hard and from another seed. In rev-vdW-DF2 its top was over 0.1 eV lower (about 14% of a typical barrier) in 24, and that much higher in 11. Only 10 of the lower ones were converged saddles that lead to the products, and those were at most 0.5 eV lower.", "As a test of the program alone, VASP made r²SCAN+rVV10 single points on the same structures for 1099 steps of smaller fragments without spin. Its barriers differed from our DFT code's by a mean 0.004 eV (0.6% of their mean size), and by at most 0.03."], "outcome": "The top is a saddle that was converged on DFT's forces, with a negative curvature along its mode. DFT relaxations from its two sides gave the structures before and after it. Those could stop at 0.05 eV/Å, so either may be a shelf and no true minimum. It's the highest point of a path of several stages, not all of which DFT followed. An earlier saddle, 0.15 eV lower in rev-vdW-DF2, changes how the reactants are bound, and this top is from a further search that began beyond it.", "top_above_the_reactants_eV": {"rev-vdW-DF2": 1.35, "r²SCAN+rVV10": 1.5, "optB88-vdW": 1.34, "RPBE": 1.54, "range": "0.20 eV, 14% of their mean size (0.16 eV without RPBE)"}, "reaction_energy_eV": {"rev-vdW-DF2": 0.44, "r²SCAN+rVV10": 0.55, "optB88-vdW": 0.43, "RPBE": 0.46, "range": "0.12 eV, 26% of their mean size (0.12 eV without RPBE)", "signs": "agree"}, "rates": {"about": "By transition-state theory, at kT/h over the highest in free energy of the top and the two sides, with no tunnelling, diffusion or count of equivalent paths. Where two fragments meet, a constant is per site, and is to be multiplied by both coverages. The adsorbate's atoms vibrate harmonically on a rigid slab, with imaginary modes and those under 50 cm⁻¹ raised to that, which understates the entropy of what is loosely bound.", "°C": [200, 300, 400], "forward": {"rev-vdW-DF2_zero_point_change_to_the_top_eV": -0.06, "rev-vdW-DF2_prefactor_over_the_top_at_300_°C_per_s": "7.2e+12", "log10_rate_constant_per_s": {"rev-vdW-DF2": [-0.9, 1.6, 3.3], "r²SCAN+rVV10": [-2.5, 0.3, 2.2], "optB88-vdW": [-0.8, 1.6, 3.4], "RPBE": [-3.0, -0.1, 1.8], "range": [2.2, 1.7, 1.6], "range_without_RPBE": [1.7, 1.3, 1.2]}}, "backward": {"rev-vdW-DF2_zero_point_change_to_the_top_eV": -0.2, "rev-vdW-DF2_prefactor_over_the_top_at_300_°C_per_s": "8.2e+12", "log10_rate_constant_per_s": {"rev-vdW-DF2": [5.3, 6.7, 7.7], "r²SCAN+rVV10": [4.9, 6.4, 7.4], "optB88-vdW": [5.3, 6.7, 7.7], "RPBE": [3.4, 5.2, 6.4], "range": [1.9, 1.5, 1.3], "range_without_RPBE": [0.4, 0.3, 0.3]}}}, "in_rev-vdW-DF2": {"apart": {"Ir(acac)*": "Ir to 5 Ir; C to 1 Ir (×2); O to 1 Ir", "H*": "H to 2 Ir", "Ir*": "Ir to 5 Ir", "Hacac*": "C to 1 Ir (×3); O to 1 Ir"}, "along_the_path": {"before": {"eV_against_the_top_on_the_structures_mesh": -0.96, "parting_Ir1–O7_Å": 2.11, "forming_O15–H16_Å": 3.35, "bonded": "Ir to 5 Ir; C to 1 Ir (×2); O to 1 Ir; H to 1 Ir"}, "top": {"eV_against_the_top_on_the_structures_mesh": 0.0, "parting_Ir1–O7_Å": 2.08, "forming_O15–H16_Å": 1.37, "bonded": "Ir to 5 Ir; C to 1 Ir (×2); O to 1 Ir; H to 1 Ir"}, "after": {"eV_against_the_top_on_the_structures_mesh": -0.85, "parting_Ir1–O7_Å": 2.2, "forming_O15–H16_Å": 1.0, "bonded": "Ir to 5 Ir; C to 1 Ir (×2); O to 1 Ir"}}, "at_the_top": {"bonds_to_the_slab_Å": {"Ir1–Ir(s)": [2.58, 2.58, 2.62, 2.67, 2.71], "C8–Ir(s)": [2.25], "C10–Ir(s)": [2.24], "O15–Ir(s)": [2.15], "H16–Ir(s)": [1.81]}, "own_bonds_Å": {"C2–C6": 1.5, "Ir1–O7": 2.08, "C6–O7": 1.28, "C6–C8": 1.46, "C8–C10": 1.45, "C10–C11": 1.51, "C10–O15": 1.38}, "bader_charge_e": -0.15, "bader_charges_e": {"Ir1": 0.2, "C2": -0.0, "C6": 0.78, "O7": -1.09, "C8": -0.1, "C10": 0.46, "C11": 0.04, "O15": -0.96}, "work_function_eV": {"clean": 5.53, "with_it": 4.67}, "d_band_centre_of_the_bonded_atoms_when_clean_eV": -2.05, "largest_move_of_a_slab_atom_Å": 0.16, "wavenumbers_cm-1": "1167i 81 90 100 104 114 118 142 148 177 197 229 261 290 334 366 389 473 508 568 623 801 829 883 945 958 981 994 1009 1046 1127 1187 1250 1335 1336 1355 1401 1410 1417 1422 1430 2918 2923 2983 3000 3026 3031 3039", "structure_Å": "Ir1 0.00 0.00 0.80; C2 -1.33 3.08 2.64; H3 -1.53 4.13 2.38; H4 -1.50 2.94 3.72; H5 -2.05 2.42 2.11; C6 0.08 2.67 2.33; O7 0.33 1.41 2.30; C8 1.09 3.71 2.22; H9 0.76 4.66 2.65; C10 2.53 3.56 2.11; C11 3.44 4.52 2.83; H12 3.56 4.19 3.88; H13 3.03 5.54 2.82; H14 4.43 4.54 2.35; O15 3.06 2.30 1.94; H16 2.21 1.72 1.03; Ir(s) -0.96 0.97 -1.39; Ir(s) 1.20 -0.83 -1.33; Ir(s) 1.52 1.71 -0.65; Ir(s) -2.36 -0.83 0.04; Ir(s) -0.27 -2.55 0.05; Ir(s) 1.74 4.29 0.14; Ir(s) 3.99 2.59 0.02"}}, "run_times": ["a search for a fragment's poses with the learned potential PET-MAD (87 atoms): 774 s on 16 vCPUs (AMD EPYC).", "a search for a step's saddles with the learned potential PET-MAD, 2 runs (88 atoms): 1,907 to 3,573 s each on 16 vCPUs (AMD EPYC).", "rev-vdW-DF2 search for a saddle and its ends in our DFT code, with the learned potential PET-MAD choosing the steps, 2 runs (88 atoms): 810 to 1,346 s each on 16 vCPUs (AMD EPYC).", "rev-vdW-DF2 relaxation of a slab in our DFT code (72 atoms): 37 s on 16 vCPUs (AMD EPYC).", "rev-vdW-DF2 single point on a slab in our DFT code, with a search for lower electronic states, 3 runs (72 to 88 atoms): 43 to 1,248 s each on 16 vCPUs (AMD EPYC, Intel Xeon).", "r²SCAN+rVV10 single point on a slab in our DFT code, with a search for lower electronic states, 2 runs (72 to 88 atoms): 302 to 755 s each on 16 vCPUs (AMD EPYC, Intel Xeon).", "optB88-vdW single point on a slab in our DFT code, with a search for lower electronic states, 2 runs (72 to 88 atoms): 63 to 76 s each on 16 vCPUs (AMD EPYC).", "RPBE single point on a slab in our DFT code, with a search for lower electronic states, 2 runs (72 to 88 atoms): 53 to 75 s each on 16 vCPUs (AMD EPYC).", "searches for saddles and their ends with a learned potential, and not DFT (88 atoms): 16 s on one shared H100.", "rev-vdW-DF2 force constants of an adsorbate by finite differences in our DFT code, 3 runs (88 atoms): 785 to 1,043 s each on 16 vCPUs (AMD EPYC, Intel Xeon)."]}